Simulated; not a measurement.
{"formula": "Rb2Nd(NO3)5·4H2O", "space_group": "Cc", "property": "refractive index and optical absorption", "method": {"name": "r²SCAN by independent particles, moved to HSE06's gap, without excitons, local fields, phonons or spin–orbit coupling", "program": "our DFT code", "known_error": "We have no test with 4f electrons held in the core, and in our tests on 54 other crystals with direct gaps over 1.2 eV, it missed the refractive index measured below the gap by 3% on average."}, "notes": ["The 4f electrons of Nd are held in the core, so every transition from or to them is missing, and the real crystal can absorb light below these onsets.", "The nitrate ion also absorbs light near 4.1 eV, by an excitation within the ion, which a band gap leaves out (in water at 303 nm: Holliman et al., 2017, Sci. Rep. 7, 11105).", "Coordinates of k are in the reciprocal axes of the conventional cell.", "The remaining notes are on the crystal's structure and ground state.", "Nd is calculated as trivalent, with its 4f electrons held in the core, so their moment and levels are left out. Its PAW file is pslibrary's, regenerated with an added f projector that was set by agreement with VASP.", "The gap in r²SCAN is usually too narrow, but the 4f levels that are left out, above all Pr's and Tb's, can really lie inside a wide gap, and make the real one narrower still."], "structure": {"cell": {"a": 10.958, "b": 8.892, "c": 17.946, "beta": 102.29}, "sites": [["Rb", "4a", -0.0011, 0.1019, -0.008], ["Rb", "4a", 0.0822, 0.3945, 0.5425], ["Nd", "4a", 0.2802, 0.0609, 0.2259], ["N", "4a", 0.2674, 0.0488, 0.8856], ["N", "4a", 0.2693, 0.3384, 0.3216], ["N", "4a", 0.2734, 0.287, 0.7218], ["N", "4a", 0.3006, 0.0965, 0.577], ["N", "4a", 0.3045, 0.3149, 0.1134], ["H", "4a", -0.0024, 0.0331, 0.6812], ["H", "4a", 0.0622, 0.4015, 0.8805], ["H", "4a", 0.0701, 0.1444, 0.3885], ["H", "4a", 0.065, 0.3589, 0.753], ["H", "4a", 0.0666, 0.4682, 0.2637], ["H", "4a", 0.1788, 0.3636, 0.9419], ["H", "4a", 0.4613, 0.2429, 0.8884], ["H", "4a", 0.4929, 0.3629, 0.6992], ["O", "4a", 0.0166, 0.1861, 0.4199], ["O", "4a", 0.0165, 0.4421, 0.767], ["O", "4a", 0.0451, 0.06, 0.1833], ["O", "4a", 0.0896, 0.3753, 0.934], ["O", "4a", 0.1783, 0.3058, 0.267], ["O", "4a", 0.1807, 0.0289, 0.3456], ["O", "4a", 0.1857, 0.2121, 0.7399], ["O", "4a", 0.1977, 0.0946, 0.5988], ["O", "4a", 0.2049, 0.2419, 0.1095], ["O", "4a", 0.2598, 0.1012, 0.9476], ["O", "4a", 0.26, 0.4198, 0.7034], ["O", "4a", 0.265, 0.4457, 0.3636], ["O", "4a", 0.3186, 0.1852, 0.5281], ["O", "4a", 0.3171, 0.406, 0.064], ["O", "4a", 0.3624, 0.0705, 0.8574], ["O", "4a", 0.3637, 0.2537, 0.3304], ["O", "4a", 0.3743, 0.2177, 0.7218], ["O", "4a", 0.3831, 0.0053, 0.6093], ["O", "4a", 0.392, 0.2902, 0.1708]], "relaxed_in": "r²SCAN", "starting_structure": "a calculated one from the Materials Project"}, "values": {"refractive_index_at_long_wavelengths": 1.57, "electronic_permittivity": 2.46, "refractive_index_at_589_nm": 1.59, "refractive_index_at_589_nm_by_polarisation": {"nearly perpendicular to the ab plane": 1.56, "along b": 1.58, "at 7° from a": 1.61}, "birefringence_at_long_wavelengths": 0.042, "birefringence_at_589_nm": 0.044, "abbe_number": 45, "onset_of_direct_absorption_at_1_per_μm_eV": 5.83, "onset_above_band_gap_eV": 0.19, "onset_of_direct_absorption_at_10_per_μm_eV": 6.51, "direct_absorption_at_589_nm_per_μm": 0, "efficiency_of_an_ideal_solar_cell_0.5_μm_thick_by_direct_absorption_percent": 0.0}, "ground_state": {"method": "r²SCAN", "program": "our DFT code", "energy_above_hull_meV_per_atom": 4, "magnetic_order_without_4f_moments": "none"}, "notes_on_the_results": {"notes": ["Every transition is moved up by 1.50 eV, which makes the least direct gap 5.65 eV, as in HSE06. That is also its band gap, to within 0.02 eV.", "The transition across r²SCAN's least direct gap, at the zone-boundary point k = (1, 0, 0), is weak: its Kane energy 2|p|²/m is 0.01 eV, as a mean over polarisations. Several states lie at each end, and the Kane energy is summed over those at one end. The first transition at that point whose mean Kane energy is 1 eV or more lies 1.21 eV higher.", "Some polarisation reaches 1 per μm at 5.66 eV, and at 5.84 eV all of them do, a spread of 0.18 eV. The first polarisation lies at 39° from a and the last along b, 90° apart. In between, the strongest absorption falls back to 1.2 per μm, at 5.82 eV.", "Up to 13 eV, the mean ε₂, smoothed by 0.1 eV, has peaks of 5.7 at 7.2 eV, 1.8 at 9.1 eV and 1.7 at 11.4 eV.", "The onsets share the error of HSE06's gap. In our tests on crystals other than halides to which it gave 4 to 6 eV, HSE06 missed 14 measured band gaps by 0.4 eV on average, nearly always too narrow, and 28 edges of absorption by as much, either way."]}, "run_times": {"this_property": ["Our DFT code, HSE06 single point with band energies (70 atoms, 9 k-points, bands at 6 k-points): 6.6 min on 32 vCPUs (AMD EPYC).", "Our DFT code, r²SCAN single point with independent-particle optics (70 atoms, 24 k-points, 12-point k-mesh for the optics, 377 bands, k·p interpolation between the k-points): 77 s on 16 vCPUs (AMD EPYC).", "Our DFT code, r²SCAN single point with independent-particle optics (70 atoms, 24 k-points, 1 k-point for the optics, 123 empty bands): 69 s on 16 vCPUs (AMD EPYC).", "Together these used 4.2 vCPU-hours."]}}